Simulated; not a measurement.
{"formula": "Fe2NiAuN", "space_group": "P4/mmm", "property": "magnetic moments under pressure", "method": {"name": "r²SCAN, from cells of slightly less and more volume with the shape and atoms relaxed, at 0 K", "program": "dft", "known_error": "In our tests of r²SCAN on three strongly magnetic metals, the net moment's fall with pressure was within 12% of the measured one in two of them, but three times too small in YFe₂, and in 29 crystals whose d ln m/d ln V was 1 or more, another meta-GGA found no magnetic order in half, and typically differed by a factor of two in the rest."}, "notes": ["The values leave out spin–orbit coupling.", "The remaining notes are on the crystal's structure and ground state.", "r²SCAN can give a metal moments that are too large, or that the real one lacks, and can choose the wrong order."], "caution": "The crystal's structure or ground state is in some doubt; see the notes after the results.", "structure": {"cell": {"a": 3.892, "c": 3.858}, "sites": [["Fe", "2e", 0, 0.5, 0.5], ["Ni", "1a", 0, 0, 0], ["Au", "1c", 0.5, 0.5, 0], ["N", "1b", 0, 0, 0.5]], "relaxed_in": "r²SCAN", "starting_structure": "a calculated one from the Alexandria database"}, "values": {"log_moment_slope_with_log_volume": 0.69, "hydrostatic_bulk_modulus_GPa": 188}, "ground_state": {"method": "r²SCAN", "program": "dft", "energy_above_hull_meV_per_atom": 5, "magnetic_order": "antiferromagnetic"}, "notes_on_the_results": {"notes": ["With 2% less and more volume (steps of 0.02 in ln V), and the shape and atoms relaxed, in the same magnetic order, the pressure changes by +3.94 and −3.57 GPa, which is a bulk modulus of 188 GPa. Each 1% of volume changes a by 0.37% and c by 0.27%.", "The integral of the spin density's size, which is 1.29 μB per atom, changes by −1.40% when squeezed and by +1.37% when stretched, so d ln m/d ln V is 0.69.", "The remaining notes are on the crystal's structure and ground state.", "In its magnetic order, a distortion strains the crystal by up to 2.7%, which is averaged out in the structure that is given."]}, "run_times": {"this_property": ["r²SCAN relaxation in a fixed cell, 8 runs (10 atoms, 9×9×9 k-mesh, spin-polarised, 1 step): 14 to 22 s each on 16 vCPUs (AMD EPYC), summing to 2.3 min."]}}